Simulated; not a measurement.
{"step": "N• + H₂ → N–H + H", "site": "a dangling bond on N, backed by two Si", "place": "1.6 Å into the amorphous Si₃N₄ from interface 2, Si(001) under Si₃N₄", "stack": "Si₃N₄ on Si(001)", "series": ["the step X• + H₂ → X–H + H (X is the site's own atom), at the dangling bonds in a stack of Si₃N₄ on Si(001)"], "model": "The clean cell has 253 atoms and is 11.5 × 11.5 Å in the plane. It repeats 19 Å of Si and 10 Å of amorphous Si₃N₄, with no vacuum. In the plane the Si has r²SCAN's lattice constant (a = 5.444 Å). The film is one small network of about 2.9 g/cm³, which stands in for the glass. 12% of its atoms are H, which its band edges and permittivity leave out. The channel's atoms with one, two and three bonds to N number 1, 6 and 2 at interface 1, and 2, 5 and 3 at interface 2. The cell has one twofold N atom and one fourfold N atom. The cell is one of 48 networks that were annealed by switching bonds under a model of springs, with 18 H atoms on chosen sorts of site. The learned potential PET-MAD relaxed the lowest, and r²SCAN chose among eight for a low energy, a clean gap, a small field in the channel and a usual density. The cell was aged until 47 anneals and pushes with PET-MAD proposed nothing that r²SCAN put 0.01 eV lower. r²SCAN then relaxed its atoms and its period. A real interface has many local structures, and this is only one.", "method": "Plane-wave PAW DFT in our DFT code, with waves that fade out about a cutoff of 510 eV and end at 561, the one k-point (¼, ¼, ¼) and 0.01 eV of Gaussian smearing. A model of springs sketched routes for this step, with its possible partners and the sides from which they meet. PET-MAD and another learned potential followed those, and proposed 5 routes. The meta-GGA r²SCAN took a single point at each one's top, and relaxed the ends of each, with all atoms free in a fixed lattice. It ran a climbing-image nudged elastic band of five inner images on 2 of them, and the one with about the lowest top is given, with a preference for the named bonds and for low ends. The values in the screened hybrid HSE06, the double range-separated hybrid HISS, the long-range corrected hybrid LC-ωPBE, r²SCAN+rVV10 and the GGA RPBE are single points on r²SCAN's structures. The periodic images of each stage's fitted dipole are removed by this study's own model of layered dielectrics. Every functional's start, top and end were solved with a search for lower electronic states. This is one step at one site of one model, and another mechanism can be lower. The energies have no vibrations, tunnelling or temperature.", "known_errors": "Against 10 measured activation energies of H₂'s reaction with dangling bonds and of the H's loss, with zero-point terms, HSE06 was 0.35 eV off on average (16% of their size). That missed our marks, but beat predicting no change between like cases. The others' mean misses were: HISS 0.36 eV (17%), r²SCAN 0.39 eV (18%). At the Si and Ge of a channel, its barriers counted from H₂ in the gas were on average 0.33 eV too low (21%), and its energies to free an H atom 0.48 eV too high (18%). Some of the measured barriers count from H₂ dissolved in the oxide, which could move that first error by 0.1 eV (6%) either way. Those are all in Si, SiGe, SiC or SiO₂, and no other material's, passivant's or step's energy was checked. In 162 cases drawn at random, a wider search from another seed found a top over 0.1 eV lower in r²SCAN for 11, by up to 1.05 eV (65% of its barrier). In 124 cases, VASP's r²SCAN barrier on the same structures differed by 0.01 eV on average (0.9%).", "notes": ["In r²SCAN the step between the relaxed ends differs from its name, as N145–Si157 also breaks and Si157–N214 also forms.", "In r²SCAN the H that is given off ends bonded to Si165, and not as a free atom.", "The hybrids' values are single points on r²SCAN's path.", "In HSE06, HISS, r²SCAN, r²SCAN+rVV10 and RPBE throughout the step a carrier stays in the stack's own bands, or on atoms further from the site, so the reacting atoms have another charge than the cell's, and the energies have no correction.", "In LC-ωPBE the start has spin or a change of bonds elsewhere in the stack. Its energy then depends on this thin cell, so no barrier or reaction energy uses it.", "In LC-ωPBE the top has spin or a change of bonds elsewhere in the stack. Its energy then depends on this thin cell, so no barrier or reaction energy uses it.", "In LC-ωPBE the end has spin or a change of bonds elsewhere in the stack. Its energy then depends on this thin cell, so no barrier or reaction energy uses it."], "conventions": "The reaction energy is the end's less the start's. Each is this route's own local minimum, with the reactants or the products side by side, and their lowest form can lie well under it. Atoms keep their numbers in the clean stack, but for added ones and the site's own H, which follow those, and z runs across the layers. Each near atom is given in one periodic image, so a bond may cross the cell's edge. An IAO charge is an atom's charge in our DFT code's intrinsic atomic orbitals.", "bonds_in_r²SCAN": {"broken": ["N145–Si157", "H254–H255"], "formed": ["N145–H254", "Si157–N214", "Si165–H255"]}, "barrier_eV": {"HSE06": 0.26, "HISS": 0.37, "r²SCAN": 0.2, "r²SCAN+rVV10": 0.2, "RPBE": 0.17}, "reverse_barrier_eV": {"HSE06": 0.59, "HISS": 0.68, "r²SCAN": 0.57, "r²SCAN+rVV10": 0.57, "RPBE": 0.53}, "reaction_energy_eV": {"HSE06": -0.33, "HISS": -0.31, "r²SCAN": -0.37, "r²SCAN+rVV10": -0.37, "RPBE": -0.36}, "agreement_of_the_functionals": {"spread_of_the_barrier": "0.20 eV, or 77% of HSE06's barrier", "all_give_the_reaction_energy_one_sign": true}, "paths": {"r²SCAN": {"distance_along_it_angstrom": [0.0, 0.43, 0.8, 1.32, 1.74, 2.26, 2.77], "uncorrected_energy_eV": [0.0, 0.06, 0.2, -0.03, -0.03, -0.25, -0.37], "lengths_angstrom": {"N145–Si157": [1.76, 1.77, 1.82, 1.87, 1.98, 2.49, 2.88], "N145–H254": [1.91, 1.71, 1.36, 1.05, 1.03, 1.02, 1.02], "Si157–N214": [2.82, 2.83, 2.85, 2.7, 2.36, 1.85, 1.78], "Si165–H255": [2.09, 1.88, 1.69, 1.52, 1.51, 1.5, 1.49], "H254–H255": [0.75, 0.78, 0.93, 1.43, 1.59, 1.65, 1.51]}}}, "hydrogen's_vibrations_in_r²SCAN": {"moving_atoms_with_all_others_held": ["H254", "H255"], "harmonic_modes_per_cm": {"start": [366, 490, 680, 703, 827, 4176], "top": ["349i", 697, 1154, 1225, 1545, 2028], "end": [477, 934, 1144, 1232, 2102, 3235]}, "zero_point_energy_to_add_eV": {"barrier": {"H": -0.037, "D": -0.026}, "reverse_barrier": {"H": -0.153, "D": -0.109}, "reaction_energy": {"H": 0.117, "D": 0.083}}}, "rates": {"about": "Estimates as (kT/h) exp(−barrier/kT), with any zero-point term above, and with no entropy or tunnelling. They are for atoms that already lie as at that end, so the supply of a reactant isn't in them. A barrier under 0.15 eV has none, nor has a path with no top between its ends, or an end that is held or that lies over a dip. The isotope ratio is from the harmonic partition functions of the modes above. An error of 0.1 eV is a factor of 18 at 125 °C, and of 6 at 400 °C.", "forward at 125 °C": {"log10_per_second": {"HSE06": 10.1, "HISS": 8.7, "r²SCAN": 10.9, "r²SCAN+rVV10": 10.9}, "spread_in_decades": 2.2, "rate_over_that_with_D_for_every_moving_H": 2.1}, "forward at 400 °C": {"log10_per_second": {"HSE06": 11.5, "HISS": 10.7, "r²SCAN": 11.9, "r²SCAN+rVV10": 11.9}, "spread_in_decades": 1.2, "rate_over_that_with_D_for_every_moving_H": 2.0}, "reverse at 125 °C": {"log10_per_second": {"HSE06": 7.4, "HISS": 6.2, "r²SCAN": 7.6, "r²SCAN+rVV10": 7.6, "RPBE": 8.1}, "spread_in_decades": 1.9, "rate_over_that_with_D_for_every_moving_H": 4.1}, "reverse at 400 °C": {"log10_per_second": {"HSE06": 9.9, "HISS": 9.2, "r²SCAN": 10.0, "r²SCAN+rVV10": 10.0, "RPBE": 10.3}, "spread_in_decades": 1.1, "rate_over_that_with_D_for_every_moving_H": 2.4}}, "electrons_in_HSE06": {"gap of Si, eV": 1.13, "start": {"iao_charges": {"H254": 0.08, "H255": -0.04, "N145": -1.12}, "hirshfeld_spins": {"Si16": 0.15, "Si17": 0.09, "N247": 0.08, "Si9": 0.07}}, "top": {"iao_charges": {"H254": 0.23, "H255": -0.19, "N145": -1.03}, "hirshfeld_spins": {"Si16": 0.15, "Si17": 0.09, "N247": 0.08, "Si9": 0.07}}, "end": {"iao_charges": {"H254": 0.31, "H255": -0.26, "N145": -1.06}, "hirshfeld_spins": {"Si16": 0.06, "N247": 0.05, "Si9": 0.03, "Si17": 0.03}}}, "ends_in_r²SCAN": {"start": [{"atom": "H254", "bonds_angstrom": {"H255": 0.752}}, {"atom": "H255", "bonds_angstrom": {"H254": 0.752}}, {"atom": "N145", "bonds_angstrom": {"Si162": 1.7, "Si188": 1.735, "Si157": 1.759}, "bond_angles_degrees": [98.2, 109.2, 123.6]}], "end": [{"atom": "H254", "bonds_angstrom": {"N145": 1.021}}, {"atom": "H255", "bonds_angstrom": {"Si165": 1.492}}, {"atom": "N145", "bonds_angstrom": {"H254": 1.021, "Si162": 1.692, "Si188": 1.696}, "bond_angles_degrees": [108.2, 113.7, 125.0]}]}, "near_atoms_in_r²SCAN_angstrom": {"start": {"H255": [-0.33, 0.11, 0.25], "H254": [0.41, 0.02, 0.38], "Si165": [-0.21, -0.84, -1.6], "N145": [2.26, 0.37, 0.7], "N207": [-1.49, -1.69, -0.66], "N147": [1.45, -1.23, -1.33], "N235": [-0.79, 0.75, -2.19], "N217": [-2.54, 0.62, 0.17], "H120": [0.04, -1.81, 2.1], "Si155": [-2.08, 1.45, -1.21], "N205": [-0.81, 1.8, 2.03], "Si162": [2.75, -0.33, -0.77], "Si187": [-2.76, -1.07, 0.29], "Si160": [-2.36, 0.95, 1.85], "Si188": [2.27, 2.07, 1.01], "N196": [1.09, 3.07, 0.27], "Si157": [3.43, -0.42, 1.76], "N253": [3.18, 0.79, -2.0], "N220": [1.9, 2.11, 2.73], "N199": [4.12, -1.28, 0.23], "N203": [3.78, 2.57, 0.19], "N223": [4.3, 0.99, 2.28], "N214": [-5.43, -1.15, 2.12]}, "top, those over 0.1 Å from the start": {"H255": [0.0, 0.0, 0.0], "H254": [0.85, 0.08, 0.37], "Si165": [-0.17, -0.81, -1.47], "N145": [2.16, 0.33, 0.65]}, "end, those over 0.1 Å from the start": {"H255": [-0.09, 0.02, -0.13], "H254": [1.13, 0.06, 0.75], "Si165": [-0.16, -0.79, -1.37], "N145": [2.08, 0.43, 0.63], "N207": [-1.52, -1.82, -0.58], "N147": [1.55, -1.3, -1.31], "Si157": [4.24, -0.69, 2.17], "N214": [-5.56, -1.07, 2.09]}}, "other_routes_in_r²SCAN": ["Its top lies 0.33 eV over the given one's, and in it N145–Si157 also breaks and Si157–N214 also forms."], "run_times": ["r²SCAN relaxation in our DFT code (253 atoms): 48 s on 16 vCPUs (AMD EPYC).", "r²SCAN single point with a search for lower states in our DFT code, 5 runs (252 to 254 atoms): 81 to 321 s each on 16 vCPUs (AMD EPYC, Intel Xeon).", "sketches of the reaction's routes from a model of springs: 5 s on 2 vCPUs (AMD EPYC).", "searches for saddles and their ends with a learned potential, and not DFT (254 atoms): 54 s on one shared H100.", "r²SCAN single point in our DFT code, 5 runs (254 atoms): 51 to 135 s each on 16 vCPUs (AMD EPYC, Intel Xeon).", "r²SCAN relaxation of a reaction's end in our DFT code, 12 runs (252 to 254 atoms): 136 to 419 s each on 16 vCPUs (AMD EPYC, Intel Xeon).", "search of the reaction's routes with the learned potential PET-MAD (254 atoms): 859 s on 16 vCPUs (AMD EPYC).", "r²SCAN elastic band in our DFT code, 2 runs (254 atoms): 1,460 to 3,258 s each on 16 vCPUs (AMD EPYC, Intel Xeon).", "HSE06 single point with a search for lower states in our DFT code, 5 runs (252 to 254 atoms): 26 to 40 s each on one H200.", "HISS single point with a search for lower states in our DFT code, 5 runs (252 to 254 atoms): 42 to 85 s each on one H200.", "RPBE single point with a search for lower states in our DFT code, 5 runs (252 to 254 atoms): 94 to 201 s each on 16 vCPUs (AMD EPYC, Intel Xeon).", "r²SCAN+rVV10 single point with a search for lower states in our DFT code, 5 runs (252 to 254 atoms): 123 to 257 s each on 16 vCPUs (AMD EPYC, Intel Xeon).", "LC-ωPBE single point with a search for lower states in our DFT code, 5 runs (252 to 254 atoms): 60 to 236 s each on one H200.", "r²SCAN displacements of hydrogen in our DFT code, 3 runs (254 atoms): 419 to 486 s each on 16 vCPUs (AMD EPYC)."]}